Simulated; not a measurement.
{"formula": "VNi6Sn", "space_group": "P4/mmm", "property": "optical response and colour of a metal", "method": {"name": "r²SCAN", "program": "dft", "known_error": "In our tests on 21 metals, its reflectance near 633 nm missed the measured one by 4 percentage points in the median, but by 19 to 28 in copper, TiN and AuAl₂, and in an earlier test by 38 in VN."}, "notes": ["The spectrum is that of independent particles, without local fields or spin–orbit coupling. The free electrons' damping isn't calculated, but taken as 0.1 eV. The transitions between bands are smeared by 0.1 eV, and their lifetimes, which would smooth peaks and dips, are left out.", "A reflectance is a flat surface's at normal incidence, and the colour is that of its mirror reflection in daylight. They and ε are means over polarisations. The film is free-standing and has that mean ε, and the sunlight is AM1.5G. The sphere is far smaller than the wavelength, and a value for a range is a mean over photon energy.", "The lowest plasmon is taken as the first energy at which ε₁ rises through zero with an ε₂ under 2, or under 5 if that zero is sharp. The strongest peak of energy loss can lie far higher. Over 8 eV ε₁ often grazes zero, so the plasmon can be many eV wide, and another zero could have counted. Its energy hasn't been tested against measurement."], "values": {"unscreened_plasma_energy_of_free_electrons_eV": 2.69, "polarisation_of_plasmon_and_onset": "none, as they are those of the mean ε", "lowest_plasmon_eV": 15.07, "interband_onset_eV": null, "reflectance_percent": {"450 nm": 64, "550 nm": 69, "633 nm": 67, "650 nm": 68}, "permittivity_at_633_nm": {"ε1": -8.9, "ε2": 31}, "interband_ε2": {"0.5 eV": 42, "0.75 eV": 77, "1 eV": 56, "1.25 eV": 67, "1.5 eV": 56, "2 eV": 31, "3 eV": 14, "5 eV": 6.6}, "plasmonic_quality_−ε1/ε2_at_633_nm": 0.29, "colour_CIELAB": {"L*": 86, "a*": -2, "b*": 4, "C*": 4}, "sunlight_absorbed_by_an_opaque_piece_percent": 33, "daylight_through_a_10_nm_film_percent": 14, "width_of_hyperbolic_range_eV": 0.0, "absorption_of_a_small_sphere_in_water_um2_per_um3": {"400 to 700 nm": 12, "700 to 1350 nm": 2.5}, "mean_interband_ε2_from_800_to_2500_nm": 63}, "structure": {"cell": {"a": 3.614, "c": 7.172}, "sites": [["V", "1a", 0, 0, 0], ["Ni", "1c", 0.5, 0.5, 0], ["Ni", "1d", 0.5, 0.5, 0.5], ["Ni", "4i", 0, 0.5, 0.2316], ["Sn", "1b", 0, 0, 0.5]], "relaxed_in": "r²SCAN", "starting_structure": "a calculated one from the Alexandria database"}, "ground_state": {"method": "r²SCAN", "program": "dft", "energy_above_hull_meV_per_atom": 12, "magnetic_order": "none"}, "notes_on_the_results": {"notes": ["The free electrons' plasma energy is 2.69 eV (2.6 across c and 2.8 along c). The mean ε₁ first rises through zero at 0.30 eV, but with an ε₂ of 62 that is too damped to count as a plasmon. The lowest zero that is sharp, or has little loss, is the plasmon at 15.07 eV.", "Up to 8 eV, the mean ε₂ of the transitions between bands has local peaks of 80 at 0.8 eV and 8.2 at 6.2 eV. It is already over 1 at 0.3 eV, the lowest energy that is looked at, so no onset is given. A clear window, in which it stays under 1 just above the plasmon, is looked for only where the plasmon lies under 5 eV.", "At 633 nm, depending on the polarisation, it reflects 69% across c and 62% along c, a contrast of 7 points.", "The absorption of a small sphere of it in water has no strong, clear peak between 0.5 and 5 eV, but rises to 75 μm² per μm³ by 5 eV. The sphere's plasmon needs ε₁ near −3.5 and a small ε₂.", "From 5.59 eV to 6.14 eV, ε₁ is negative for one polarisation and positive for another. But to count as hyperbolic it has to be larger in size than ε₂ in both, and no such range is 0.05 eV wide. Within that stretch it comes nearest at 5.76 eV, where ε is 0.55 + 6.5i across c and −1.1 + 5.4i along c."]}, "run_times": {"this_property": ["r²SCAN single point with independent-particle optics (8 atoms, 600 k-points, 300-point k-mesh for the optics, 135 bands, k·p interpolation between the k-points): 87 s on 4 vCPUs (AMD EPYC)."]}}